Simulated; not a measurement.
{"what": "the C 1s and Si 2p XPS lines at a defect", "defect": "a vacancy of O", "place": "0.7 Å into the amorphous SiO₂ from interface 2, the C face, (000-1), of 4H-SiC under SiO₂", "stack": "SiO₂ on the polar faces of 4H-SiC", "series": ["XPS lines: the O vacancy in a stack of SiO₂ on the polar faces of 4H-SiC, by its depth at interface 2, the C face, (000-1), of 4H-SiC under SiO₂"], "model": "The clean cell has 282 atoms and is 11.1 × 11.1 Å in the plane. It repeats 15 Å of 4H-SiC and 11 Å of amorphous SiO₂, with no vacuum. In the plane the 4H-SiC has r²SCAN's lattice constant (a = 3.078 Å). The film is one small, fully bonded network of about 2.2 g/cm³, which stands in for the glass. Interface 1 has 11 Si–O bonds to the film, with one C adatom on three Si. Interface 2 has eight C–Si and three C–O bonds to the film. The cell is one of 48 networks that were annealed by switching bonds under a model of springs, with eight H atoms on chosen sorts of site. The learned potential PET-MAD relaxed the lowest, and r²SCAN chose among eight for a low energy, a clean gap, a small field in the channel and a usual density. The cell was aged until 47 anneals and pushes with PET-MAD proposed nothing that r²SCAN put 0.01 eV lower. r²SCAN then relaxed its atoms and its period. A real interface has many local structures, and this is only one.", "method": "XPS binding energies by ΔSCF in VASP 6.6.1, with plane waves to 420 eV and PAW potentials, in the screened hybrid HSE06, the meta-GGA r²SCAN and the GGA PBEsol, each self-consistent. A binding energy is the total energy with one core electron taken from one atom, less the ground state's, with the atoms held. The valence electrons relax about the hole. The hole is spherical and has no spin, and the other core electrons are frozen, so there are no multiplets, spin–orbit splittings, satellites or widths. The structures were relaxed beforehand in our DFT code's HSE06. The runs have the one k-point (¼, ¼, ¼). The electron leaves the cell, and the hole's periodic images are removed by this study's own solution of Komsa and Pasquarello's model, with the layers' calculated optical permittivities. That leaves a lone hole at its nearest interface, with the thick layer on each side going on for ever, and with any layer of under 8.5 Å between them as it is. No layer has free carriers. The defect has the lowest form that a search found near its site, from starts that were built by rule or proposed by learned potentials. It's named as it was built, and its bonds show what it became. Only a few of the added and near atoms have a hole. Most near ones were picked for a bond to an added atom or for the largest change of their potential in our DFT code, so they aren't typical. Each charge has the spin that a search for lower electronic states found in our DFT code, and keeps it with the hole. Of the charges that stayed at the defect, those given are up to three that HSE06 has lowest as the Fermi level crosses the gap of 4H-SiC, with the one at its top, and the neutral one of a bare O vacancy. None under −4 was tried, and those over +4 only for some impurities and added protons. The defect's own images are removed by that model too, with static permittivities, and its cell is lined up with the clean stack at the far atoms. The PAW files are C, H, O and Si_GW. VASP's warning from BRMIX comes once, as a charged cell's run starts from neutral atoms' densities, and is harmless there. Where mixing didn't settle, a run went on by direct minimisation, and any error from FEXCP is that first try's.", "known_errors": "Against measurements, this study's HSE06 values (r²SCAN's at metals) were off on average by 0.32 eV (28.4%) in 55 shifts of atoms at interfaces or defects (with the right sign in 50 of the 51 of 0.3 eV or more), 0.33 eV (12.1%) in 16 shifts between layers (with the right sign in 16 of the 16 of 0.3 eV or more) and 0.42 eV (42% of a typical shift of 1 eV) in 38 lines counted from another element's or from a metal's Fermi level. Our marks are 25% with nine right signs in ten for each of the first two groups, and 0.5 eV for the third. By those, the first misses. Without GeO₂'s values, whose miss led us to change Ge's PAW file, the first group was 0.29 eV (26.6%) off, and the first misses. 49 more measured values have no calculated one. A measured peak's assignment to a bonding is itself often inferred, and some were measured on another shell, as Ga's and Ge's 3d. Of the shifts in the first two groups, Si's 36 were 0.20 eV (10.8%) off. As a test of the frozen core, HSE06's shifts between gas molecules were set against all-electron ΔSCF in PySCF: C 1s was, on average over 6 shifts, 0.09 eV (2%) off, mostly too large; Si 2p was, on average over 5 shifts, 0.26 eV (12%) too large. In r²SCAN, a cell of twice the area moved six shifts in three clean stacks by up to 0.04 eV (4% of a shift of 1 eV), and a 4 × 4 mesh of k-points by up to 0.01. A shift between two layers includes this model's interface dipole. Its error can only be judged from the band offsets, which have the functional's own error too. In our DFT code's HSE06 its barrier for holes from 4H-SiC into amorphous SiO₂, at its (0001) face, is 0.64 eV (23%) under the median of 4 laboratories' measurements, which span 1.1 eV. Over this study's defects the size checks average 0.02, 0.03 and 0.07 eV at charges 0, ±1 and ±2 (about 9, 3 and 6% of the initial-state changes), though far-reaching forms have none. At ±3 and ±4, where few have one, the correction for the defect's images averages 0.4 eV (25%). No higher charge has one, so those are the least sure. ", "conventions": "A shift is positive where the binding energy is higher, and counts from a layer's mean line in the clean stack: C 1s and Si 2p from that of the 4H-SiC. A mean line is that of the layer's regular inner atoms, with their mean initial state and the mean screening of up to three of them. A shift's initial-state part is that of the core's Kohn–Sham level in the ground state, and its final-state part is the rest, which comes from how the hole is screened. Each binding energy is calculated as a difference from the same line in a gas, and put on an absolute scale by the measured C 1s at 290.91 eV in CH₄ (as given in Huang, J. Chem. Theory Comput., 20, 7990, 2024) and Si 2p at 107.3 eV in SiH₄ (as given in Ozaki, arXiv:1607.05544, 2016). A shift uses no measured value. The valence edge of 4H-SiC is its bulk's, at the layer's middle in the clean stack, in each functional's own bands, and a crystal's includes spin–orbit coupling. Its distance from this cell's last filled level is our DFT code's, with r²SCAN's for PBEsol. A measurement from the Fermi level is higher by that level's height over the edge. An IAO charge is an atom's charge in our DFT code's intrinsic atomic orbitals, in HSE06, without the hole. Atoms keep their numbers in the clean stack. A depth counts from the plane that divides two layers, which an interface's own atoms can lie on either side of. Interface 1 is the Si face, (0001), of 4H-SiC under SiO₂. Interface 2 is the C face, (000-1), of 4H-SiC under SiO₂. Added atoms follow the last. A change is an atom's binding energy with the defect, less its own in the clean stack. Places in Å count from the defect's centre, with z across the layers. A size check is what a cell of twice the area, relaxed again, would add to a line's initial-state part, going by the potential at that atom in our DFT code's HSE06. The values don't include it.", "mean_lines_of_the_clean_stack": [{"line": "Si 2p", "layer": "4H-SiC", "inner_atoms": 60, "of_which_a_hole_counts_in_the_mean": 1, "shift_eV": "the zero", "Si 2p binding energy from the valence edge of 4H-SiC, eV": {"HSE06": 99.22, "r²SCAN": 99.57, "PBEsol": 99.78}, "standard_deviation_of_their_initial_state_shifts_in_PBEsol_eV": 0.14, "slope_of_the_layer's_initial_state_shifts_along_z_in_PBEsol_eV_per_nm": -0.16, "part of the line that is screening by the other layers, in the continuum model, eV": 0.04}, {"line": "C 1s", "layer": "4H-SiC", "inner_atoms": 60, "of_which_a_hole_counts_in_the_mean": 1, "shift_eV": "the zero", "C 1s binding energy from the valence edge of 4H-SiC, eV": {"HSE06": 281.51, "r²SCAN": 281.81, "PBEsol": 282.26}, "standard_deviation_of_their_initial_state_shifts_in_PBEsol_eV": 0.1, "slope_of_the_layer's_initial_state_shifts_along_z_in_PBEsol_eV_per_nm": -0.16, "part of the line that is screening by the other layers, in the continuum model, eV": 0.04}, {"line": "Si 2p", "layer": "amorphous SiO₂", "inner_atoms": 13, "of_which_a_hole_counts_in_the_mean": 3, "shift_eV": {"HSE06": 2.51, "r²SCAN": 2.57, "PBEsol": 2.38}, "Si 2p binding energy from the valence edge of 4H-SiC, eV": {"HSE06": 101.73, "r²SCAN": 102.15, "PBEsol": 102.16}, "standard_deviation_of_their_initial_state_shifts_in_PBEsol_eV": 0.21, "slope_of_the_layer's_initial_state_shifts_along_z_in_PBEsol_eV_per_nm": 0.25, "part of the line that is screening by the other layers, in the continuum model, eV": -0.19}], "the_same_atoms_in_the_clean_stack": [{"atom": "C3", "place": "0.7 Å into the 4H-SiC from interface 2", "bonds_angstrom": {"O256": 1.456, "Si17": 1.88, "Si18": 1.894, "Si20": 1.918}, "iao_charge": -0.56, "C 1s shift, eV": {"HSE06": 1.78, "r²SCAN": 1.77, "PBEsol": 1.7}, "parts_of_PBEsol's_shift_eV": {"initial_state": 1.43, "final_state": 0.27}}, {"atom": "Si214", "place": "1.5 Å into the amorphous SiO₂ from interface 2", "bonds_angstrom": {"O261": 1.609, "O271": 1.624, "O256": 1.641, "O242": 1.647}, "iao_charge": 1.79, "Si 2p shift, eV": {"HSE06": 2.26, "r²SCAN": 2.31, "PBEsol": 2.14}, "parts_of_PBEsol's_shift_eV": {"initial_state": 1.05, "final_state": 1.09}}, {"atom": "Si20", "place": "1.2 Å into the 4H-SiC from interface 2", "bonds_angstrom": {"C8": 1.9, "C7": 1.907, "C3": 1.918, "C35": 1.95}, "iao_charge": 1.03, "Si 2p shift, eV": {"HSE06": 0.34, "r²SCAN": 0.31, "PBEsol": 0.31}, "parts_of_PBEsol's_shift_eV": {"initial_state": 0.23, "final_state": 0.08}}], "with_the_defect": [{"charge": "0", "net_spin_moment_mu_B": 0, "Fermi levels at which our DFT code's HSE06 has it lowest of the charges that stayed at the defect, in eV over the valence edge of 4H-SiC where that layer comes nearest, in a gap of 3.13 eV": [0.0, 3.13], "place": "0.7 Å into the amorphous SiO₂ from interface 2", "new_bonds_angstrom": {"C3–Si214": 2.03}, "atoms_with_a_hole": [{"atom": "C3", "which": "1.2 Å from the defect's centre", "place": "0.5 Å into the 4H-SiC from interface 2", "bonds_angstrom": {"Si17": 1.899, "Si18": 1.903, "Si20": 1.98, "Si214": 2.029}, "iao_charge": -1.04, "C 1s shift, eV": {"HSE06": 0.66, "r²SCAN": 0.64, "PBEsol": 0.61}, "parts_of_PBEsol's_shift_eV": {"initial_state": 0.63, "final_state": -0.02}, "change_eV": {"HSE06": -1.11, "r²SCAN": -1.13, "PBEsol": -1.09}, "parts_of_PBEsol's_change_eV": {"initial_state": -0.8, "final_state": -0.29}, "size_check_eV": 0.01}, {"atom": "Si214", "which": "1.2 Å from the defect's centre", "place": "1.1 Å into the amorphous SiO₂ from interface 2", "bonds_angstrom": {"O261": 1.603, "O271": 1.64, "O242": 1.66, "C3": 2.029}, "iao_charge": 1.62, "Si 2p shift, eV": {"HSE06": 1.97, "r²SCAN": 1.98, "PBEsol": 1.84}, "parts_of_PBEsol's_shift_eV": {"initial_state": 1.14, "final_state": 0.7}, "change_eV": {"HSE06": -0.29, "r²SCAN": -0.33, "PBEsol": -0.3}, "parts_of_PBEsol's_change_eV": {"initial_state": 0.09, "final_state": -0.39}, "size_check_eV": 0.01}, {"atom": "Si20", "which": "2.8 Å from the defect's centre", "place": "1.1 Å into the 4H-SiC from interface 2", "bonds_angstrom": {"C8": 1.912, "C7": 1.915, "C3": 1.98, "C35": 2.006}, "iao_charge": 1.02, "Si 2p shift, eV": {"HSE06": 0.73, "r²SCAN": 0.69, "PBEsol": 0.67}, "parts_of_PBEsol's_shift_eV": {"initial_state": 0.64, "final_state": 0.03}, "change_eV": {"HSE06": 0.39, "r²SCAN": 0.38, "PBEsol": 0.37}, "parts_of_PBEsol's_change_eV": {"initial_state": 0.41, "final_state": -0.04}, "size_check_eV": 0.0}], "near_atoms_angstrom": {"Si214": [-1.07, 0.24, -0.43], "C3": [0.14, 0.28, 1.2], "O261": [-0.66, 1.07, -1.73], "O242": [-1.74, -1.17, -0.99], "Si17": [-0.12, -1.42, 2.02], "O271": [-2.38, 1.05, 0.13], "Si20": [1.97, 0.82, 1.74], "Si18": [-0.94, 1.54, 2.12], "H187": [1.11, -2.66, 0.35], "O273": [1.5, 2.32, -1.36], "C13": [-1.81, -2.01, 1.55], "O275": [2.62, -0.23, -1.8], "Si208": [0.44, 1.96, -2.51], "C14": [-2.64, 1.03, 1.54], "C2": [1.17, -2.64, 1.44], "O260": [0.55, -1.49, -2.84], "H185": [-0.55, 3.2, 0.41]}, "PBEsol's initial-state changes of the near atoms' lines, with no hole, eV": {"Si214 2p": 0.09, "C3 1s": -0.8, "O261 1s": -0.03, "O242 1s": -0.19, "Si17 2p": 0.14, "O271 1s": -0.1, "Si20 2p": 0.41, "Si18 2p": 0.09, "O273 1s": -0.11, "C13 1s": -0.19, "O275 1s": 0.11, "Si208 2p": -0.04, "C14 1s": -0.2, "C2 1s": 0.05, "O260 1s": -0.06}}], "agreement_of_the_functionals_on_the_changes": {"margin": 0.1, "all methods": {"on_each_atom's_sign": {"agree": 3, "disagree": 0}, "on_each_pair's_order": {"agree": 3, "disagree": 0}}, "r²SCAN against HSE06": {"on_each_atom's_sign": {"agree": 3, "disagree": 0}, "on_each_pair's_order": {"agree": 3, "disagree": 0}, "mean_difference": -0.0233, "mean_absolute_difference_as_percent_of_the_mean_size": 3.9, "mean_absolute_difference_in_changes_between_atoms_as_percent_of_their_mean_size": 2.0}, "PBEsol against HSE06": {"on_each_atom's_sign": {"agree": 3, "disagree": 0}, "on_each_pair's_order": {"agree": 3, "disagree": 0}, "mean_difference": -0.00333, "mean_absolute_difference_as_percent_of_the_mean_size": 2.8, "mean_absolute_difference_in_changes_between_atoms_as_percent_of_their_mean_size": 2.7}}, "median minutes for one hole on 32 CPUs, with each functional starting from the last one's orbitals": {"PBEsol": 2.7, "r²SCAN": 3.5, "HSE06": 18.4}, "run_times": ["single points of the ground state in VASP, in PBEsol, then r²SCAN, then HSE06, 2 runs (281 to 282 atoms): 1,246 to 2,324 s each on 32 vCPUs (AMD EPYC, Intel Xeon).", "single points with a core hole in VASP, in PBEsol, then r²SCAN, then HSE06, 11 runs (281 to 282 atoms): 1,080 to 2,869 s each on 32 vCPUs (AMD EPYC, Intel Xeon)."]}